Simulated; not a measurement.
{"formula": "C11H15Cl2N2O3Re", "space_group": "P2_1", "property": "orbital make-up of the electronic states", "method": {"name": "r²SCAN+rVV10, with Löwdin's projections of the states", "program": "our DFT code", "known_error": "In our tests on 61 crystals, our DFT code and VASP agreed within 0.05 eV on a centre and 1 point on a share nine times in ten, but another choice of orbitals often changes a share by 10 to 60% of itself, and typically moves a centre by 0.1 eV, or by 0.3 for an early metal's d and 0.7 for a metal's p."}, "notes": ["Our DFT code projects the states on free atoms' orbitals, made orthogonal by Löwdin's method, and our own script averages over energy, so counts and shares are approximate.", "A shell's centre is the mean energy of the middle 80% of its filled states, over all its element's atoms, and its marks are the means around their 10% and 90% points. Its count includes its share of the bonds, so a formally empty shell has one too.", "What a shell has below the lowest energy that is counted, as in the 2s bands of N, O and F, is left out, so its count can be short.", "Energies are from the valence-band top, and states are counted down to −12 eV. A shell may have gaps between its marks, so its centre is a mean and needn't be a level. Weight in a distant band can pull a mark far out, and the centre too.", "The shares of the highest filled and the lowest empty state are means over any states that are degenerate with them. Those within 0.3 eV can differ, since a flatter band nearby can outweigh that state.", "The rest of the states lies in shells that aren't named, such as most elements' outer s, or in no orbital, as between the atoms. Most metals' empty p shells aren't projected on, so their neighbours' counts and shares take in part of that weight.", "These states are calculated without spin–orbit coupling, which would split Re 5d."], "caution": "The crystal's structure or ground state is in some doubt; see the notes after the results.", "values": {"filled_shells": {"N 2p": {"electrons_per_atom": 3.4, "centre_eV": -6.25, "lower_mark_eV": -9.6, "upper_mark_eV": -3.1}, "H 1s": {"electrons_per_atom": 0.6, "centre_eV": -5.75, "lower_mark_eV": -9.5, "upper_mark_eV": -3.3}, "Re 5d": {"electrons_per_atom": 4.7, "centre_eV": -3.85, "lower_mark_eV": -7.4, "upper_mark_eV": 0.0}, "C 2p": {"electrons_per_atom": 2.7, "centre_eV": -5.63, "lower_mark_eV": -9.1, "upper_mark_eV": -2.7}, "O 2p": {"electrons_per_atom": 4.6, "centre_eV": -4.83, "lower_mark_eV": -8.5, "upper_mark_eV": -2.2}, "Cl 3p": {"electrons_per_atom": 5.5, "centre_eV": -2.99, "lower_mark_eV": -4.8, "upper_mark_eV": -1.6}}, "shares_within_0.3_eV_of_the_valence_band_top_percent": {"Re 5d": 68, "Cl 3p": 25, "C 2p": 3, "O 2p": 1, "N 2p": 1, "H 1s": 1, "the rest": 2}, "shares_within_0.3_eV_of_the_conduction_band_bottom_percent": {"Re 5d": 47, "O 2p": 26, "C 2p": 18, "Cl 3p": 4, "N 2p": 2, "H 1s": 1, "the rest": 3}, "shares_of_the_highest_filled_state_percent": {"Re 5d": 68, "Cl 3p": 25, "C 2p": 3, "O 2p": 1, "N 2p": 1, "H 1s": 1, "the rest": 2}, "shares_of_the_lowest_empty_state_percent": {"Re 5d": 46, "O 2p": 25, "C 2p": 19, "Cl 3p": 3, "N 2p": 2, "H 1s": 1, "the rest": 3}}, "structure": {"cell": {"a": 6.742, "b": 10.229, "c": 10.815, "beta": 109.52}, "sites": [["N", "2a", 0.0441, -0.004, 0.4232], ["N", "2a", 0.0785, 0.4075, 0.8309], ["H", "2a", 0.1111, 0.5912, 0.422], ["H", "2a", 0.1071, 0.0811, 0.4709], ["H", "2a", 0.133, 0.223, 0.0956], ["H", "2a", 0.1023, 0.8393, 0.5591], ["H", "2a", 0.1351, 0.0825, 0.8057], ["H", "2a", 0.2028, 0.3401, 0.2997], ["H", "2a", 0.2286, 0.6518, 0.0451], ["H", "2a", 0.2333, 0.4985, 0.2436], ["H", "2a", 0.1973, 0.9178, 0.7859], ["H", "2a", 0.2767, 0.0436, 0.6999], ["H", "2a", 0.3033, 0.0197, 0.3602], ["H", "2a", 0.3221, 0.386, 1.0062], ["H", "2a", 0.3108, 0.8728, 0.448], ["H", "2a", 0.3851, 0.4501, 0.4036], ["H", "2a", 0.3799, 0.745, 0.2709], ["Re", "2a", 0.2226, 0.553, 0.7496], ["C", "2a", 0.0218, 0.4104, 0.4867], ["C", "2a", 0.0585, 0.4955, 0.3774], ["C", "2a", 0.0583, 0.2626, 0.9985], ["C", "2a", 0.1147, 0.8686, 0.2471], ["C", "2a", 0.1407, 0.7228, 0.0804], ["C", "2a", 0.1502, 0.0108, 0.7346], ["C", "2a", 0.1647, 0.3536, 0.9505], ["C", "2a", 0.2145, 0.3345, 0.5682], ["C", "2a", 0.2299, 0.4422, 0.3286], ["C", "2a", 0.2074, 0.9384, 0.3748], ["C", "2a", 0.2263, 0.7743, 0.2056], ["O", "2a", 0.0634, 0.671, 0.7693], ["O", "2a", 0.2646, 0.2287, 0.5353], ["O", "2a", 0.3238, 0.3936, 0.6764], ["Cl", "2a", 0.4114, 0.6808, 0.6433], ["Cl", "2a", 0.4687, 0.0527, 0.0696]], "relaxed_in": "r²SCAN+rVV10", "starting_structure": "a measured one from the Crystallography Open Database"}, "ground_state": {"method": "r²SCAN+rVV10", "program": "our DFT code", "energy_above_hull_meV_per_atom": 195, "magnetic_order": "none"}, "notes_on_the_results": {"notes": ["The remaining notes are on the crystal's structure and ground state.", "Its volume ends 6% smaller than in the measured structure from which it began. The calculation leaves out thermal and zero-point expansion.", "In our tests on crystals of molecules, so narrow a gap in r²SCAN+rVV10 was typically 25 to 40% narrower than HSE06's."]}, "run_times": {"this_property": ["Our DFT code, r²SCAN+rVV10 single point with density of states (68 atoms, 36 k-points, 324-point k-mesh for the density of states): 3.4 min on 16 vCPUs (AMD EPYC)."]}}